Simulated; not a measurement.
{"material": "amorphous Si₃₈C₃₂N₃₀ at 2.370 g/cm³", "family": "covalent amorphous films", "design": {"base": "Si", "second": "N", "second_percent": 30, "third": "C", "third_percent": 32, "fourth": null, "fourth_percent": 0, "packing": 81}, "nominal_atomic_percent": {"C": 32.0, "N": 30.0, "Si": 38.0}, "method": "One cell of this glass, which learned potentials quenched from the melt and DFT then relaxed. One cell's values scatter about the glass's. Springs hindered gas molecules from forming while it was hot, and where there is Si they also hinder any O from bonding to C or H. The density is an input. So fast a quench leaves far more dangling bonds than a real film has, and the composition may really crystallise or unmix. VASP then calculated the cells in r²SCAN+rVV10 at one k-point, without spin. A cell counts as relaxed if no force is over 0.15 eV/Å. A learned potential proposes how the ions follow a strain or a field, and directions in which it slides are pinned. That can leave one cell's modulus a fifth too high. The moduli are Voigt's averages, an upper bound. Neighbours are counted within 0.4 Å of the sum of their covalent radii but not across four-membered rings, and their means are over the atoms other than hydrogen. The mean bond length averages each kind of bond's median, and leaves out bonds to hydrogen. The formation energy is from the elements' crystals and molecules, whose runs had their own cutoff and k-meshes, with no correction. The electrons' responses are plain r²SCAN's. The spectrum is of independent electrons on a finer mesh, with the empty bands raised by HSE06's shift. The index is at 633 nm, from ε∞ in a finite field, with that spectrum's dispersion. A defect's absorption can pull a cell's index below √ε∞.", "check_against_measurements": {"summary": "Against measurements on deposited films, at their measured densities, this method's mean error, and its root-mean-square error in a change, were: Young's modulus 15% high and 31% (9 cases, and 4 with no value); index 31% high and 76% (10 cases, and 7 with no value); dielectric constant κ 4% low and 23% (13 cases, and 1 with no value). Over amorphous materials of all sorts, they were 1% high and 2% for 50 bond lengths, and 1% high and 13% for 53 coordination numbers. The index did no better than predicting no change. No formation energy or thermal conductivity was compared.", "properties": {"Young's modulus": {"bar": "missed, with an error in a change of 31%, against a bar of 22% and 143% for predicting no change", "least_change_taken_as_resolved": "37%"}, "dielectric constant κ": {"bar": "missed, with an error in a change of 23%, against a bar of 15% and 40% for predicting no change", "least_change_taken_as_resolved": "27%"}, "mean bond length": {"bar": "missed, with an error in a change of 2.7% among films, against a bar of 2% and 22% for predicting no change", "least_change_taken_as_resolved": "4%"}, "mean coordination number": {"bar": "missed, with an error in a change of 13% (15% among films), against a bar of 10% and 69% for predicting no change", "least_change_taken_as_resolved": "17%"}}, "failed": {"refractive index": "an error in a change of 76%, against a bar of 3.5% and 18% for predicting no change"}}, "atoms_in_the_cell": {"C": 32, "N": 30, "Si": 38}, "density_g_per_cm3": 2.37, "youngs_modulus_gpa": 168.181, "mean_coordination": 3.34, "mean_bond_length_angstrom": 1.766, "formation_energy_ev_per_atom": -0.183, "pressure_gpa": -5.536, "bulk_modulus_gpa": 106.265, "shear_modulus_gpa": 68.022, "failures": [], "structure_from_the_learned_potential": {"cubic_cell_side_angstrom": 10.946, "positions_angstrom": {"C": [[0.87, 6.914, 7.407], [2.348, 9.868, 0.123], [2.13, 5.971, 9.475], [1.419, 1.772, 1.636], [6.766, 0.179, 8.835], [5.791, 5.808, 10.49], [3.762, 7.63, 7.781], [3.777, 4.275, 5.775], [10.334, 4.801, 2.029], [3.545, 10.116, 0.149], [1.959, 1.356, 4.595], [9.961, 0.853, 7.678], [8.713, 1.206, 7.677], [5.141, 7.097, 3.533], [7.822, 0.094, 8.098], [9.694, 5.069, 3.243], [5.651, 0.135, 9.479], [0.225, 0.405, 7.602], [1.776, 4.801, 10.11], [7.17, 6.235, 2.089], [1.87, 9.505, 6.14], [5.914, 6.939, 2.393], [10.923, 9.945, 3.749], [1.353, 6.435, 8.48], [2.645, 4.285, 0.267], [3.357, 1.078, 5.394], [9.112, 6.508, 5.689], [5.2, 7.015, 10.793], [4.912, 4.895, 6.194], [5.642, 7.693, 1.09], [5.083, 5.043, 9.371], [10.22, 9.813, 4.908]], "N": [[8.335, 4.469, 10.809], [7.482, 3.949, 7.896], [5.707, 10.578, 3.787], [0.868, 4.591, 5.238], [6.074, 0.516, 1.272], [6.951, 8.08, 7.644], [4.045, 1.682, 2.679], [9.966, 7.751, 2.143], [2.663, 6.886, 4.918], [5.686, 3.567, 0.953], [8.205, 9.706, 2.893], [8.839, 6.26, 8.277], [4.728, 2.595, 7.828], [2.552, 4.204, 3.174], [5.921, 9.03, 1.138], [0.458, 5.553, 1.548], [10.542, 10.311, 0.928], [9.936, 3.743, 8.635], [3.992, 2.086, 10.648], [2.341, 6.984, 2.226], [3.064, 0.515, 8.254], [3.105, 9.696, 3.555], [9.735, 8.835, 7.4], [1.823, 2.702, 7.112], [9.405, 1.961, 1.035], [4.884, 9.89, 6.524], [9.848, 3.291, 5.92], [7.564, 9.762, 5.703], [1.21, 2.142, 9.756], [8.647, 7.37, 4.525]], "Si": [[8.605, 4.762, 9.093], [5.607, 6.491, 5.397], [0.632, 7.284, 1.681], [2.402, 2.355, 3.025], [3.277, 10.636, 6.693], [2.223, 2.384, 0.194], [8.93, 3.017, 7.387], [9.968, 7.111, 7.254], [0.698, 2.955, 5.814], [6.92, 4.96, 0.742], [9.694, 3.584, 0.668], [1.675, 10.336, 4.349], [9.856, 9.478, 2.275], [6.631, 10.186, 2.345], [8.067, 9.365, 7.371], [0.732, 9.145, 0.224], [8.588, 9.113, 4.524], [2.155, 5.21, 1.852], [6.015, 10.111, 5.336], [3.338, 7.776, 3.496], [1.584, 1.425, 8.252], [4.381, 1.358, 9.015], [4.075, 0.29, 3.746], [7.605, 6.496, 6.919], [2.396, 7.694, 6.491], [0.244, 3.641, 9.814], [2.452, 5.087, 4.733], [3.929, 6.651, 9.272], [5.284, 8.172, 7.031], [5.132, 1.96, 1.355], [0.07, 9.808, 6.607], [5.315, 10.347, 0.154], [8.784, 6.629, 2.938], [10.052, 4.875, 5.033], [5.712, 4.097, 7.811], [10.769, 1.09, 1.223], [4.421, 3.913, 10.723], [3.505, 2.625, 6.525]]}}, "structure_relaxed_by_dft": {"cubic_cell_side_angstrom": 10.946, "positions_angstrom": {"C": [[0.856, 6.917, 7.394], [2.334, 9.783, 0.303], [2.133, 5.942, 9.447], [1.38, 1.803, 1.634], [6.768, 0.149, 8.952], [5.848, 5.82, 10.44], [3.759, 7.644, 7.801], [3.759, 4.26, 5.768], [10.361, 4.803, 2.004], [3.528, 10.078, 0.317], [1.949, 1.346, 4.595], [9.98, 0.827, 7.774], [8.732, 1.179, 7.783], [5.128, 7.083, 3.555], [7.812, 0.102, 8.192], [9.734, 5.112, 3.222], [5.614, 0.072, 9.521], [0.238, 0.405, 7.61], [1.773, 4.784, 10.087], [7.171, 6.258, 2.1], [1.858, 9.483, 6.134], [5.903, 6.934, 2.428], [10.937, 9.936, 3.708], [1.363, 6.415, 8.44], [2.638, 4.279, 0.252], [3.347, 1.056, 5.38], [9.117, 6.529, 5.668], [5.246, 6.989, 10.827], [4.893, 4.885, 6.196], [5.718, 7.679, 1.129], [5.06, 5.045, 9.368], [10.233, 9.875, 4.877]], "N": [[8.393, 4.498, 10.844], [7.473, 3.909, 7.951], [5.711, 10.593, 3.789], [0.866, 4.556, 5.229], [6.084, 0.533, 1.293], [6.941, 8.086, 7.6], [4.033, 1.691, 2.678], [9.951, 7.777, 2.093], [2.647, 6.876, 4.907], [5.688, 3.596, 0.947], [8.225, 9.744, 2.899], [8.814, 6.252, 8.244], [4.727, 2.554, 7.826], [2.535, 4.209, 3.142], [6.001, 9.027, 1.157], [0.425, 5.609, 1.466], [10.486, 10.337, 0.861], [9.936, 3.757, 8.64], [4.021, 2.078, 10.64], [2.348, 6.966, 2.207], [3.042, 0.475, 8.265], [3.124, 9.665, 3.586], [9.716, 8.862, 7.343], [1.816, 2.654, 7.11], [9.383, 1.98, 1.116], [4.874, 9.897, 6.534], [9.86, 3.252, 5.918], [7.569, 9.832, 5.706], [1.229, 2.155, 9.76], [8.668, 7.415, 4.534]], "Si": [[8.598, 4.766, 9.106], [5.568, 6.5, 5.401], [0.64, 7.365, 1.572], [2.376, 2.363, 3.02], [3.256, 10.61, 6.703], [2.233, 2.363, 0.206], [8.938, 2.998, 7.39], [9.953, 7.141, 7.256], [0.701, 2.91, 5.797], [6.947, 4.966, 0.746], [9.745, 3.561, 0.688], [1.667, 10.325, 4.33], [9.872, 9.502, 2.214], [6.662, 10.218, 2.362], [8.042, 9.394, 7.361], [0.656, 9.146, 10.904], [8.602, 9.167, 4.527], [2.135, 5.229, 1.819], [6.01, 10.17, 5.355], [3.315, 7.774, 3.474], [1.584, 1.4, 8.281], [4.37, 1.301, 8.999], [4.069, 0.268, 3.726], [7.606, 6.522, 6.877], [2.411, 7.691, 6.484], [0.234, 3.625, 9.823], [2.433, 5.075, 4.703], [3.919, 6.663, 9.291], [5.265, 8.184, 7.019], [5.143, 1.973, 1.368], [0.069, 9.845, 6.569], [5.281, 10.33, 0.228], [8.837, 6.689, 2.934], [10.05, 4.85, 4.987], [5.699, 4.071, 7.816], [10.741, 1.067, 1.216], [4.411, 3.904, 10.705], [3.497, 2.594, 6.519]]}}, "run_times": ["melt and quenches on learned NEPs in LAMMPS, and an anneal on PET-MAD-S 1.6, 6 runs (100 atoms): 4,368 to 4,687 s each on 4 vCPUs (AMD EPYC).", "r²SCAN+rVV10 relaxation in VASP, 6 runs (100 atoms): 559 to 1,169 s each on 16 vCPUs (AMD EPYC).", "r²SCAN response to a field in VASP, with no result, 2 runs: 50 to 104 s each on 16 vCPUs (AMD EPYC, Intel Xeon).", "r²SCAN+rVV10 elastic constants in VASP, 6 runs (100 atoms): 763 to 1,406 s each on 16 vCPUs (AMD EPYC, Intel Xeon).", "HSE06 levels in VASP, 4 runs (100 atoms): 102 to 813 s each on 16 vCPUs (AMD EPYC).", "r²SCAN optical spectrum in VASP, 4 runs (100 atoms): 353 to 846 s each on 16 vCPUs (AMD EPYC, Intel Xeon).", "r²SCAN response to a field in VASP, 2 runs (100 atoms): 1,037 to 2,872 s each on 16 vCPUs (AMD EPYC, Intel Xeon).", "a step, with no result, 2 runs: 5,781 to 14,867 s each on 16 vCPUs (AMD EPYC, Intel Xeon).", "r²SCAN+rVV10 force constants in VASP, 2 runs (100 atoms): 518 to 855 s each on 16 vCPUs (AMD EPYC, Intel Xeon)."]}